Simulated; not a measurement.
{"title": "Electromigration barriers: the Si adatom on Ta2Si(110)", "crystal": {"formula": "Ta2Si", "structure": "CuAl2 type", "space group": "I4/mcm (140)", "r²SCAN conventional cell's edges in Å, and its angles": [6.166, 6.166, 5.051, 90.0, 90.0, 90.0]}, "face": "An ideal cut, bare and relaxed, with no search for a reconstruction or segregation. It has Si and Ta outermost. Of this plane's 4 ideal cuts it's the lowest in r²SCAN, at the exact composition. Those cuts are all between whole layers. A face with only part of its top layer wasn't among them, and can be lower.", "method": "Plane-wave PAW DFT, in a periodic slab of 60 atoms, 9.1 Å thick, with its lowest layers held, about 15 Å of vacuum and a dipole correction, at the perfect crystal's lattice at 0 K, with no spin–orbit coupling or zero-point energy. The learned potential PET-MAD proposed the starting structures, and gives none of the values. Structures and vibrations are r²SCAN's, without spin, with 0.25 eV of Gaussian smearing and k-points about 0.21 Å⁻¹ apart. Energies are single points on an interpolated mesh that is twice as fine, extrapolated from 0.15 eV of smearing to none, each with a search for lower electronic and magnetic states at 0.31 Å⁻¹. PBEsol and RPBE take those structures, scaled to their own volumes of the crystal. The smooth cutoff's middle is 360 eV in r²SCAN and 360 eV in the others.", "lab_check": "This method missed its lab check. The main method differed from 11 measured barriers of a metal's own adatom, on faces of Al, Cu, Ir, Rh and W, by 22% on average (9 too high), and gave no value for 1 more. Our limit for passing is 20%. Vacancies, formation energies and compounds' faces are unchecked.", "our_tests": "In r²SCAN, on pure metals, larger slabs moved 47 defects' easiest barriers on average by 5% of their mean size (0.29 eV at most, and 8 by over 10%), their formation energies by 10% (0.22 eV, and 22), and 39 activation energies by 4% (0.28 eV, and 7). Denser k-points moved barriers and activation energies by under 1% on average, and δD's prefactor by up to twofold. Compounds' faces weren't tested so. A search can miss a lower form or route. ", "about": "As this defect travels it carries 1 Si atom with it. A migration barrier is the highest saddle of the lowest route found on which the defect advances without end, over the lowest form that has the same atoms, which needn't lie on that route. How much it carries depends on its number too, so the activation energy adds its formation energy, with atoms taken from or given to the bulk. That is an effective energy at 300 °C, with the chemical potentials that the bulk's single defects set at the exact composition. δD is its number per area in equilibrium, with its vibrations' entropy, times its diffusion coefficient and an atom's volume, on a terrace with no steps or thermal expansion. Neither δD nor the activation energy is given where it forms for under 0.15 eV in this slab, since a face with so cheap a defect wouldn't stay as it was cut. Rates are from classical harmonic transition-state theory, with the forms in equilibrium with each other, and are poor for barriers under about 0.15 eV. All methods use r²SCAN's vibrations of all the free atoms, in which any mode under 0.7 THz counts as that, but for a saddle's unstable one. Diffusion is that of a walk on the listed hops. A hop with no prefactor of its own takes that of r²SCAN's limiting one, and a form with no vibrations of its own takes the entropy of r²SCAN's lowest. The walk's count of parallel paths can be threefold off. The temperatures stand for a working chip, an accelerated test and the hottest step in making its wiring, at zero pressure. The current's force isn't calculated here. Lengths are in Å, volumes in Å³, charges in e and moments in μB. Bader charges are rough, and are left out where the program found their basins unstable.", "search": {"about": "The potential tried the extra atom's hops, alone and in exchange with a neighbour. The defect could have at most two further misplaced atoms or empty sites, within about 5 Å, and no deeper than 1.6 Å. It sought no saddle over 7 eV. r²SCAN screened the likely hops by single points, and refined the lowest routes by climbing-image elastic bands.", "on the potential": {"forms": 7, "elastic bands": 13}, "in r²SCAN": {"single points": 3, "relaxations": 1, "elastic bands": 1}}, "supercell": [[10.0775, 0.0, 0.0], [-5.0135, 8.7418, 0.0], [0.0, 0.0, 24.0]], "top layers of the clean face, in r²SCAN": {"Si": {"mean Bader charge": -0.9}, "Ta": {"mean Bader charge": 0.58}}, "forms, with energies over each method's lowest": [{"form": 1, "energy, eV": {"r²SCAN": 0.0, "PBEsol": 0.0, "RPBE": 0.0}, "in r²SCAN": {"parts": [{"part": "Si adatom", "height over the top": 1.17, "straight beneath": "Ta, 2.6 down", "neighbours": {"Ta": "1 at 2.60, 2 at 2.62", "Si": "4 at 2.91"}, "Bader charge": -0.39}], "structure": {"elements, in order": "Si8Ta16Si17Ta20", "positions": [[1.899, 3.2782, 6.5], [0.633, 1.0927, 6.5], [-0.6078, 7.6491, 6.5], [-1.8738, 5.4636, 6.5], [6.9377, 3.2782, 6.5], [5.6717, 1.0927, 6.5], [4.4309, 7.6491, 6.5], [3.1649, 5.4636, 6.5], [-0.6204, 3.2782, 7.2539], [4.3864, 0.3779, 8.68], [1.9183, 1.8076, 8.68], [-0.6204, 3.2782, 10.1062], [-3.1272, 7.6491, 7.2539], [1.8796, 4.7488, 8.68], [-0.5885, 6.1785, 8.68], [-3.1272, 7.6491, 10.1062], [4.4183, 3.2782, 7.2539], [9.4251, 0.3779, 8.68], [6.957, 1.8076, 8.68], [4.4183, 3.2782, 10.1062], [1.9116, 7.6491, 7.2539], [6.9184, 4.7488, 8.68], [4.4503, 6.1785, 8.68], [1.9116, 7.6491, 10.1062], [0.623, 1.0886, 10.8796], [1.8976, 3.2889, 10.8796], [1.8705, 3.2831, 15.3987], [0.6145, 1.1154, 15.399], [-1.874, 5.4625, 10.8909], [-0.6062, 7.6385, 10.8797], [-0.5771, 7.6431, 15.3987], [-1.9018, 5.4952, 15.4499], [5.6818, 1.0967, 10.8797], [6.9386, 3.2791, 10.8909], [6.8967, 3.287, 15.45], [5.6924, 1.0691, 15.3987], [3.1655, 5.4649, 10.891], [4.4301, 7.6481, 10.891], [4.4739, 7.6396, 15.4502], [3.1948, 5.4311, 15.4507], [3.1528, 1.0924, 16.8107], [3.1525, 1.0927, 11.5538], [0.6185, 2.5606, 13.088], [-1.8709, 4.0026, 13.1256], [3.1531, 1.0924, 14.215], [-0.6438, 3.2923, 15.6137], [0.6458, 5.4635, 11.6544], [-1.8903, 6.9396, 13.112], [-4.3572, 8.3685, 13.1119], [0.6469, 5.4633, 14.4252], [-3.0664, 7.7518, 15.7711], [8.1913, 1.0927, 11.6545], [5.6493, 2.5584, 13.112], [3.1825, 3.9875, 13.112], [8.1921, 1.0921, 14.4253], [4.3596, 3.1742, 15.7712], [5.6846, 5.4636, 11.6739], [3.1628, 6.9243, 13.1263], [0.6736, 8.3664, 13.0876], [5.6851, 5.4633, 14.4514], [1.9369, 7.6343, 15.6146]]}}}], "hops, with energies likewise": [{"hop": 1, "from form": 1, "to form": 1, "moves": ["Si goes 5.04 Å"], "saddle, eV": {"r²SCAN": 1.07, "PBEsol": 1.14, "RPBE": 0.97}, "r²SCAN Vineyard prefactor from form 1, THz": 4.8}], "directions": {"along [001]": {"the hops in one period of r²SCAN's route, each in some orientation and sense": [1], "limiting hop": {"r²SCAN": 1, "PBEsol": 1, "RPBE": 1}, "migration barrier, eV": {"r²SCAN": 1.07, "PBEsol": 1.14, "RPBE": 0.97, "spread": "0.16 eV, or 15% of their mean size"}, "rates": {"r²SCAN unstable mode, i THz": 3.2, "r²SCAN Vineyard prefactor from form 1, in the fixed cell, THz": 4.8, "log10 of the passages over one such saddle each way, per second, over the number of defects in the lowest form": {"100 °C": {"r²SCAN": -1.7, "PBEsol": -2.7, "RPBE": -0.5, "spread": 2.2}, "300 °C": {"r²SCAN": 3.3, "PBEsol": 2.7, "RPBE": 4.1, "spread": 1.4}, "400 °C": {"r²SCAN": 4.7, "PBEsol": 4.2, "RPBE": 5.4, "spread": 1.2}}}, "log10 of the defect's own diffusion coefficient at 300 °C, in cm²/s": {"r²SCAN": -11.6, "PBEsol": -12.2, "RPBE": -10.8}, "limiting saddle, in r²SCAN": {"moving atoms": [{"element": "Si", "off the straight line": 0.46, "neighbours": {"Si": "1 at 2.24, 2 at 3.16", "Ta": "2 at 2.82"}, "Bader charge": -0.1}], "structure": {"elements, in order": "Si8Ta16Si17Ta20", "positions": [[1.899, 3.2782, 6.5], [0.633, 1.0927, 6.5], [-0.6078, 7.6491, 6.5], [-1.8738, 5.4636, 6.5], [6.9377, 3.2782, 6.5], [5.6717, 1.0927, 6.5], [4.4309, 7.6491, 6.5], [3.1649, 5.4636, 6.5], [-0.6204, 3.2782, 7.2539], [4.3864, 0.3779, 8.68], [1.9183, 1.8076, 8.68], [-0.6204, 3.2782, 10.1062], [-3.1272, 7.6491, 7.2539], [1.8796, 4.7488, 8.68], [-0.5885, 6.1785, 8.68], [-3.1272, 7.6491, 10.1062], [4.4183, 3.2782, 7.2539], [9.4251, 0.3779, 8.68], [6.957, 1.8076, 8.68], [4.4183, 3.2782, 10.1062], [1.9116, 7.6491, 7.2539], [6.9184, 4.7488, 8.68], [4.4503, 6.1785, 8.68], [1.9116, 7.6491, 10.1062], [0.6306, 1.0759, 10.8623], [1.899, 3.2782, 10.863], [1.8989, 3.2782, 15.0238], [0.6244, 1.096, 15.369], [-1.8753, 5.4612, 10.8936], [-0.6078, 7.6491, 10.8949], [-0.6078, 7.6491, 15.4737], [-1.8738, 5.4427, 15.4384], [5.6733, 1.0952, 10.8936], [6.9377, 3.2782, 10.8931], [6.9377, 3.2782, 15.4496], [5.6717, 1.1137, 15.4385], [3.1674, 5.4804, 10.8623], [4.4309, 7.6491, 10.8809], [4.4309, 7.6491, 15.4348], [3.1735, 5.4603, 15.3689], [1.899, 3.2782, 17.2668], [3.1403, 1.096, 11.6389], [0.5647, 2.5482, 13.0194], [-1.8675, 3.9929, 13.1304], [3.1878, 1.0549, 14.3866], [-0.5275, 3.3066, 15.8211], [0.6577, 5.4604, 11.6389], [-1.8863, 6.9204, 13.1288], [-4.3634, 8.354, 13.0913], [0.6101, 5.5015, 14.3867], [-3.1218, 7.6551, 15.6251], [8.1947, 1.0961, 11.6581], [5.6654, 2.5635, 13.1304], [3.2333, 4.0081, 13.0194], [8.1813, 1.1085, 14.4444], [4.3254, 3.2498, 15.8211], [5.6807, 5.4603, 11.6581], [3.1477, 6.9442, 13.0912], [0.6707, 8.3778, 13.1288], [5.6941, 5.4479, 14.4443], [1.9062, 7.6431, 15.6251]]}}}, "across [001]": {"the hops in one period of r²SCAN's route, each in some orientation and sense": [1], "limiting hop": {"r²SCAN": 1, "PBEsol": 1, "RPBE": 1}, "energies and rates": "the same as along [001]", "log10 of the defect's own diffusion coefficient at 300 °C, in cm²/s": {"r²SCAN": -11.1, "PBEsol": -11.7, "RPBE": -10.3}}}, "for reference, copper's adatom on (111), calculated alike": {"migration barrier, eV": {"r²SCAN": 0.05, "PBEsol": 0.05, "RPBE": 0.05}, "activation energy, with its formation, eV": {"r²SCAN": 0.94, "PBEsol": 0.99, "RPBE": 0.75}}, "doubts": ["In r²SCAN the Ta vacancy on (110) forms for under 0.15 eV, so in equilibrium this face wouldn't stay as it was cut.", "Some of these results are doubtful; see the notes after them."], "notes_on_the_results": {"doubts": ["In r²SCAN the Si adatom on (110) forms for under 0.15 eV, so in equilibrium this face wouldn't stay as it was cut."]}, "run_times": ["r²SCAN relaxation of the crystal, and its stresses in each functional, in the DFT code (6 atoms): 77 s on 16 vCPUs (AMD EPYC).", "r²SCAN relaxation of the clean face in the DFT code (15 atoms): 16 s on 16 vCPUs (AMD EPYC).", "r²SCAN relaxation (60 atoms): 23 s on 16 vCPUs (AMD EPYC).", "r²SCAN single point, with a search for lower electronic states, in the DFT code (60 atoms): 1,074 s on 16 vCPUs (Intel Xeon).", "PBEsol single point, with a search for lower electronic states, in the DFT code, 3 runs (60 to 61 atoms): 14 to 19 s each on one H100.", "RPBE single point, with a search for lower electronic states, in the DFT code, 3 runs (60 to 61 atoms): 17 to 18 s each on one H100.", "r²SCAN vibrations in the DFT code (60 atoms): 30 s on one H100.", "search for forms and paths on a learned potential, 2 runs (61 atoms): 335 to 441 s each on 16 vCPUs (AMD EPYC).", "r²SCAN single points on proposed structures in the DFT code (61 atoms): 14 s on one H100.", "r²SCAN relaxation (61 atoms): 11 s on one H100.", "r²SCAN climbing-image elastic band in the DFT code (61 atoms): 54 s on one H100.", "r²SCAN single point, with a search for lower electronic states, in the DFT code, 2 runs (61 atoms): 41 to 43 s each on one H100.", "r²SCAN vibrations in the DFT code (61 atoms): 2,265 s on 16 vCPUs (AMD EPYC).", "r²SCAN vibrations, for some of the atoms, in the DFT code, 2 runs (61 atoms): 2,860 to 3,542 s each on 16 vCPUs (AMD EPYC, Intel Xeon 6975P-C)."]}